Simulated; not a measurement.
{"formula": "K4PaU3O12", "space_group": "Im-3m", "property": "refractive index and optical absorption", "method": {"name": "r²SCAN+U by independent particles, moved to HSE06's gap, without excitons, local fields, phonons or spin–orbit coupling", "program": "dft", "known_error": "We have no test on magnets, and in our tests on 54 other crystals with direct gaps over 1.2 eV, it missed the refractive index measured below the gap by 3% on average."}, "notes": ["Spin–orbit coupling, which is left out, splits a partly filled f shell, and may change the gap and this spectrum markedly.", "The onsets share the error of HSE06's gap. We have no test on such magnets, and in our tests on four magnetic dioxides of actinides HSE06 missed the measured gap by 0.3 eV on average.", "The remaining notes are on the crystal's structure and ground state.", "Few compounds of Pa have been made, so a missing competing phase is likelier than usual.", "The ground state's moments on uranium are the spins alone, without the orbital moments that spin–orbit coupling brings. The real moments on uranium, and their order, may be quite different, or they may vanish.", "In our tests on UO₂, CeO₂ and CeF₃, the gap in r²SCAN+U was about 1 to 3 eV too narrow (against the measured gaps in Chen and Kaltsoyannis, J. Phys. Chem. C 126, 11426, 2022; Lukens et al., Chemical Science, 2023; and Itoh et al., Journal of Luminescence, 2009).", "With spin–orbit coupling a gap in r²SCAN+U is usually too narrow, so it needn't be nearer the real one than the gap without.", "r²SCAN+U can choose the wrong magnetic order, or give one to a crystal that really has none."], "caution": "The crystal's structure or ground state is in some doubt; see the notes after the results.", "structure": {"cell": {"a": 8.64}, "sites": [["K", "8c", 0.25, 0.25, 0.25], ["Pa", "2a", 0, 0, 0], ["U", "6b", 0, 0.5, 0.5], ["O", "12d", 0.25, 0, 0.5], ["O", "12e", 0.2513, 0, 0]], "relaxed_in": "r²SCAN+U (U = 1 eV on uranium)", "starting_structure": "a calculated one from the Alexandria database"}, "values": {"refractive_index_at_long_wavelengths": 1.98, "electronic_permittivity": 3.92, "refractive_index_at_589_nm": 2.03, "abbe_number": 30, "onset_of_direct_absorption_at_1_per_μm_eV": 5.12, "onset_above_band_gap_eV": 1.26, "onset_of_direct_absorption_at_10_per_μm_eV": 5.18, "direct_absorption_at_589_nm_per_μm": 0, "efficiency_of_an_ideal_solar_cell_0.5_μm_thick_by_direct_absorption_percent": 0.0}, "ground_state": {"method": "r²SCAN+U", "program": "dft", "energy_above_hull_meV_per_atom": 0, "magnetic_order": "antiferromagnetic"}, "notes_on_the_results": {"notes": ["Every transition is moved up by 1.34 eV, which makes the least direct gap 3.85 eV, as in HSE06. That is also its band gap. The calculated cell, of 40 atoms, is nearly 8 copies of a smaller one, whose bands it folds together, so the least direct gap here may be an indirect gap of that smaller cell.", "The transition across r²SCAN+U's least direct gap is forbidden or nearly so: its Kane energy 2|p|²/m is under 0.01 eV. The first transition at that point whose mean Kane energy is 1 eV or more lies 1.29 eV higher.", "Direct absorption that is under 1 per μm, but can still matter in a thick piece, begins at the least direct gap of 3.85 eV.", "Up to 11 eV, the mean ε₂, smoothed by 0.1 eV, has peaks of 4.2 at 6.0 eV, 7.7 at 7.4 eV and 4.2 at 8.9 eV.", "In a magnet one shift for all transitions is crude, and those within an ion's own shell, which colour many such crystals, are missing. With Pa and uranium, spin–orbit coupling could lower the edge by anything from almost nothing to about 1.2 eV, and no value from this spectrum is corrected for that. If p, d or f levels of Pa and uranium form a band edge, spin–orbit coupling mixes them, which can brighten a weak or forbidden transition, though not one that parity forbids. r²SCAN+U misplaces the f levels of Pa and uranium, so the transitions from or to them are unreliable.", "The remaining notes are on the crystal's structure and ground state.", "The ground state's band edges weren't searched for again with spin–orbit coupling, so its gap with that may be too wide."]}, "run_times": {"this_property": ["HSE06 single point with band energies, 2 runs (40 atoms, 3×3×3 k-mesh, bands at 3 k-points, spin-polarised): 7.1 to 9.5 min each on 32 vCPUs (Intel Xeon).", "PBEsol+U single point, 2 runs (40 atoms, 4 k-points, spin-polarised): 31 to 40 s each on 4 vCPUs (Intel Xeon).", "PBEsol+U search for the lowest filling of the orbitals (40 atoms, 4 k-points, spin-polarised, light settings): 73 s on 4 vCPUs (Intel Xeon).", "r²SCAN+U single point with independent-particle optics, 2 runs (40 atoms, 54 k-points, spin-polarised): 48 s (1 k-point for the optics, 162 empty bands) and 29 min (228 empty bands, k·p interpolation between the k-points) on 16 vCPUs (Intel Xeon).", "Together these used 17 vCPU-hours."]}}